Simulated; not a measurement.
{"title": "SiH₂ leaving (*Ge)SiH₂Cl, on Ge(111), with one H on each top Ge atom", "sort": "elimination of a divalent product", "process": "chemical etching, by neutral molecules or atoms in a vacuum, with no ions, light or solvent", "equation": "(*Ge)SiH₂Cl → *GeCl + SiH₂(g)", "notation": "A star marks an atom that is bound to the rest of the solid, a dot a dangling bond, and (g) one molecule or atom in the gas.", "surface": "Ge(111), with one H on each top Ge atom. In place of one H, a further Si atom with H, H and Cl was bound to the surface.", "series": [{"series": "A surface atom hands back one end group and leaves with two (the surface: Ge(111), with one H on each top Ge atom; the site: 1; the atom's end groups: H₂Cl; the atom's bonds to the solid: 1; the added atom: Si)", "what_changes": "the group that moves", "here": "Cl"}, {"series": "A surface atom hands back one end group and leaves with two (the surface: Ge(111), with one H on each top Ge atom; the site: 1; the atom's bonds to the solid: 1; the added atom: Si; the group that moves: Cl)", "what_changes": "the atom's end groups", "here": "H₂Cl"}, {"series": "A surface atom hands back one end group and leaves with two (the surface: Ge(111), with one H on each top Ge atom; the site: 1; the atom's end groups: H₂X; the atom's bonds to the solid: 1; the added atom: Si; the group that moves: X)", "what_changes": "the halogen X", "here": "Cl"}], "method": {"slab": "The slab was cut from the bulk crystal, with 3 bilayers and an H-capped back. The lowest bilayer and its H are held. For this record DFT relaxed all but the 27 held atoms of the slab's 75 (Ge₅₄SiH₁₉Cl), in a periodic cell of 12.00 by 12.00 Å at 120° (1.25 nm²) that is 27.5 Å high. The cell's sides and the held atoms' places were set beforehand, with our DFT code, another plane-wave PAW code.", "dft": "Plane-wave PAW DFT in VASP 6.6.1, with a cutoff of 500 eV, a 2×2 mesh of k-points shifted from Γ by 0.5 and 0.5 of a step, Gaussian smearing of 0.01 eV and a dipole correction. Each gas is one molecule in a box, at the same cutoff. The PAW datasets are VASP's Cl_h, Ge_GW, Ge_d, H_GW and Si, whose projectors are applied in real space on slabs. Of an element's two, the one with the d shell as valence is for its atoms in the bonds that the search named, those that leave, those bound to N, O or F before the step, and a gas's. Structures were converged on r²SCAN+rVV10's own forces, to 0.045 eV/Å unless a doubt says otherwise, by our optimiser, in which a learned potential only chooses the next point. Each energy is then a single point from a fresh start, with its total moment held at a whole number. Where a closed shell on a slab had orbitals that polarise easily, or a narrow gap, a start with opposed moments was tried too, and a triplet if that won, if the gap was narrow or, in r²SCAN+rVV10, if one atom had filled and empty levels close together. A molecule with a small gap was tried at other total moments. Other methods began from r²SCAN+rVV10's moments, and on a slab kept an open shell's total. The lowest state is given, and that search can miss a lower one. The values in HSE06-D3(BJ), rev-vdW-DF2 and RPBE are such single points on r²SCAN+rVV10's structures, and not those methods' own minima or saddles. RPBE has no dispersion term, so can put a state that dispersion binds, as it does a large adsorbed molecule, far too high. Short launches in RPBE start each run, seed its spins, and print the charges of r²SCAN+rVV10's orbitals, which they then hold still. Their energies and forces, of which VASP can warn, aren't used. HSE06's exact exchange is on VASP's coarser grid (PRECFOCK = Fast), which by an estimate puts about 1% of such cases off by 0.02 to 0.05 eV, or over 10% of a small value.", "search": "Paths were searched with the potential PET-MAD (PET-MAD-S 1.6, learned from r²SCAN without spin), with D3(BJ) added. From 1 choice of reacting atoms it relaxed 297 poses with the bonds half made, tried to climb from 20 of them to saddles, and drove the bonds from 30 other starts, and found 38 paths, repeats included. 4 of the lowest paths were then tried in DFT. A path, or another reaction altogether, may exist. Beside those counts, a second search from 28 new starts, with another learned potential, offered DFT two further paths. The lowest product was also sought by a second search, from new starts.", "zero_point_terms": "They are harmonic, from the vibrations of 8 atoms at and around the reacting bonds, with all the others held. DFT's are from central differences of 0.03 Å, which soften the turning of an X–H, so that a free H₂'s or HF's reads up to about 200i cm⁻¹. "}, "known_errors": ["Against seven measured activation energies of eliminations from silanes, halodisilanes and germanes in the gas, r²SCAN+rVV10 with zero-point terms was off by 0.18 eV on average (8%), and missed our mark on the changes between like reactions (0.28 eV off, or about 100% of their mean size). On those molecules ωB97M-V (7%) and CCSD(T) (5%) met our marks. Taking SiF₂, SiCl₂, GeCl₂ or GeBr₂ out of a whole dimer on a perfect (100) terrace needed about twice the energy that their measured desorption temperatures imply (2.1 eV or 93% more, for an assumed prefactor of 10¹⁴ per second), which missed our mark, so a real face probably loses them by another route. These checks, and any counts of repeated searches, are from calculations in our DFT code, another code. The quickest 26 of 28 steps that were searched afresh in both codes had the same sort of outcome, though in one a search found only a part of the path. Their r²SCAN+rVV10 barriers and other energies differed by a mean 0.018 eV (under 2%), and by at most 0.05 eV but for two reaction energies (0.13 and 0.28 eV), whose searches probably found different products. The other 2 weren't compared.", "In a random 44 steps with a whole barrier, a harder search from another seed moved that by a mean 0.04 eV (3%), and lowered no highest saddle by over 0.05 eV, but in two it found only a barrier 0.3 or 0.5 eV (5 or 48%) higher. Of eight with a partial or stray path, it lowered one by 1.05 eV (75% of those barriers' mean). Of 11 with no barrier, it gave a saddle in one. ", "Energies are electronic ones, extrapolated to no smearing, with no zero-point, thermal or entropy terms and no spin–orbit coupling. They hold for this slab and coverage, and the slab's size wasn't varied for this case."], "reacting_bonds": {"mechanism_searched": "The reacting Si atom hands Cl to the Ge atom below it, and leaves.", "where_the_product's_search_began": "directly", "bonds_to_form": ["Ge46–Cl75"], "bonds_to_break": ["Si72–Cl75", "Si72–Ge46"]}, "outcome": "No path for this step was found, so the barrier is unknown. The search ended thus: “What was to leave only moved into another bond.” The product is the lowest that a separate search with the potential found, relaxed by DFT.", "values": [{"quantity": "barrier", "definition": "No path was found.", "eV": null}, {"quantity": "reaction energy", "definition": "The energy of the products apart less that of the surface before the step. It's negative where the step releases energy. The surface after is the lowest of 2 relaxed forms.", "eV": {"r²SCAN+rVV10": 3.23, "HSE06-D3(BJ)": 3.26, "rev-vdW-DF2": 2.95, "RPBE": 2.62}, "agreement": "The slab's 3 methods with dispersion agree on the sign, and span 0.31 eV, or 10% of r²SCAN+rVV10's value. RPBE, without dispersion, has the same sign as r²SCAN+rVV10.", "zero_point_term_to_add_eV": {"r²SCAN+rVV10": -0.17}}], "states": {"about": "All of these are r²SCAN+rVV10's, unless a key names another method. An atom's number is its place in the cell, and a bonded neighbour is any atom within about 1.3 times the sum of the covalent radii, which at a saddle can be a mere contact. Energies count from the surface before the step, with any arriving gas far away. Stiff vibrations are the harmonic ones above 1300 cm⁻¹, of the atoms around the reacting bonds alone. A slab's gap and edges are those of the whole thin slab at its k-points, surface states and underside included, so they aren't the material's own. Those points omit Γ, so they can overstate even the slab's gap, and serve only to compare states. Where a molecule has no bound empty level, its LUMO is a state of its box. The dipole is the whole cell's, and is positive where its positive end is on top. Bader's charges are left out where their basins were doubtful, and on a slab with covalent bonds between like atoms, where their signs can mislead. Hirshfeld's are on another scale, and are usually several times smaller. ", "in_order": [{"state": "the surface before the step", "is": "a minimum", "energy_eV": 0.0, "lengths_Å": {"Ge46–Cl75": 3.65, "Si72–Cl75": 2.06, "Si72–Ge46": 2.37}, "stiff_vibrations_per_cm": [2207, 2221], "bonded_neighbours_Å": {"Ge46": "Si72 2.37, Ge39 2.44, Ge40 2.44, Ge37 2.44", "Si72": "H73 1.48, H74 1.48, Cl75 2.06, Ge46 2.37", "Cl75": "Si72 2.06"}, "hirshfeld_charges_e": {"Ge46": -0.01, "Si72": 0.24, "Cl75": -0.1}, "gap_eV": {"r²SCAN+rVV10": 1.49, "HSE06-D3(BJ)": 1.82}, "band_edges_from_the_vacuum_eV": {"r²SCAN+rVV10": {"highest_filled": -4.82, "lowest_empty": -3.33}, "HSE06-D3(BJ)": {"highest_filled": -5.01, "lowest_empty": -3.19}}, "dipole_e_Å": -0.09}, {"state": "the surface after the step", "is": "a minimum", "lengths_Å": {"Ge46–Cl75": 2.2}, "bonded_neighbours_Å": {"Ge46": "Cl75 2.20, Ge39 2.44, Ge40 2.44, Ge37 2.44", "Cl75": "Ge46 2.20"}, "hirshfeld_charges_e": {"Ge46": 0.1, "Cl75": -0.16}, "gap_eV": {"r²SCAN+rVV10": 1.49, "HSE06-D3(BJ)": 1.82}, "band_edges_from_the_vacuum_eV": {"r²SCAN+rVV10": {"highest_filled": -4.99, "lowest_empty": -3.5}, "HSE06-D3(BJ)": {"highest_filled": -5.18, "lowest_empty": -3.36}}, "dipole_e_Å": -0.21}, {"state": "the leaving gas", "is": "a molecule of SiH₂", "stiff_vibrations_per_cm": [2038, 2040], "bonded_neighbours_Å": {"Si72": "H74 1.52, H73 1.52"}, "hirshfeld_charges_e": {"Si72": 0.22}, "homo_lumo_gap_eV": {"r²SCAN+rVV10": 2.24, "HSE06-D3(BJ)": 3.01}}]}, "structures": {"about": "Positions in Å of the reacting groups and the atoms that hold them, with the vacuum along +z. The minima and saddles are r²SCAN+rVV10's. The slab is periodic in its plane, so two bonded atoms may be printed a cell apart.", "the surface before the step": "Ge37 2.00 8.08 14.07; Ge39 4.00 4.61 14.07; Ge40 6.00 8.08 14.04; Ge46 4.01 6.93 14.85; Si72 4.16 7.02 17.22; H73 5.39 6.34 17.69; H74 4.16 8.42 17.69; Cl75 2.54 6.06 18.09", "the surface after the step": "Ge37 1.98 8.09 14.05; Ge39 4.00 4.59 14.05; Ge40 6.03 8.10 14.05; Ge46 4.01 6.93 14.76; Cl75 4.01 6.92 16.96"}, "run_times": ["relaxations with the learned potential PET-MAD and D3(BJ) (75 atoms): 56 s on 8 vCPUs (AMD EPYC).", "r²SCAN+rVV10 relaxation in VASP, with the learned potential PET-MAD choosing the steps, 8 runs (72 to 75 atoms): 436 to 1,224 s each on 32 vCPUs (AMD EPYC, Intel Xeon).", "r²SCAN+rVV10 single point in VASP, after a rough start in RPBE, 7 runs (72 to 75 atoms): 293 to 492 s each on 32 vCPUs (AMD EPYC, Intel Xeon).", "search for the step's paths with the learned potential PET-MAD and D3(BJ), 2 runs (75 atoms): 1,632 to 1,822 s each on 16 vCPUs (AMD EPYC).", "starts for a second search with the learned potential PET-MAD and D3(BJ), 2 runs (75 atoms): 110 to 165 s each on 8 vCPUs (AMD EPYC).", "searches for saddles and their ends with a learned potential, and not DFT, 2 runs (75 atoms): 44 to 57 s each on one shared H100.", "single points on a second search's paths with the learned potential PET-MAD and D3(BJ), 2 runs (75 atoms): 31 to 32 s each on 4 vCPUs (AMD EPYC).", "r²SCAN+rVV10 search for saddles and their ends in VASP, with the learned potential PET-MAD choosing the steps, 2 runs (75 atoms): 38,224 to 58,250 s each on 32 vCPUs (AMD EPYC).", "search for the lowest product with the learned potential PET-MAD and D3(BJ) (75 atoms): 75 s on 16 vCPUs (Intel Xeon).", "first guesses at the step's saddles with the learned potential PET-MAD and D3(BJ) (75 atoms): 156 s on 16 vCPUs (AMD EPYC).", "relaxations with a learned potential, and not DFT (72 atoms): 4 s on one shared H100.", "checks of the proposed structures with the learned potential PET-MAD and D3(BJ) (75 atoms): 17 s on 8 vCPUs (Intel Xeon).", "r²SCAN+rVV10 relaxation of a molecule in VASP, with the learned potential PET-MAD choosing the steps (3 atoms): 48 s on 8 vCPUs (AMD EPYC).", "r²SCAN+rVV10 single point of a molecule in VASP, after a rough start in RPBE (3 atoms): 123 s on 8 vCPUs (AMD EPYC).", "rev-vdW-DF2 single point of a molecule in VASP, after a rough start in RPBE (3 atoms): 74 s on 8 vCPUs (AMD EPYC).", "RPBE single point of a molecule in VASP, after a rough start in RPBE (3 atoms): 49 s on 8 vCPUs (AMD EPYC).", "HSE06-D3(BJ) single point of a molecule in VASP, after a rough start in RPBE (3 atoms): 67 s on 8 vCPUs (Intel Xeon).", "rev-vdW-DF2 single point in VASP, after a rough start in RPBE, 2 runs (72 to 75 atoms): 256 to 408 s each on 16 vCPUs (AMD EPYC, Intel Xeon).", "RPBE single point in VASP, after a rough start in RPBE, 2 runs (72 to 75 atoms): 222 to 266 s each on 16 vCPUs (AMD EPYC, Intel Xeon).", "HSE06-D3(BJ) single point in VASP, after a rough start in RPBE, 2 runs (72 to 75 atoms): 606 to 738 s each on 32 vCPUs (AMD EPYC, Intel Xeon).", "r²SCAN+rVV10 force constants by finite differences in VASP, 2 runs (72 to 75 atoms): 3,913 to 9,033 s each on 32 vCPUs (AMD EPYC).", "r²SCAN+rVV10 force constants by finite differences in VASP (3 atoms): 381 s on 8 vCPUs (Intel Xeon)."]}